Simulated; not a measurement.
{"formula": "Al2W3O12", "space_group": "Pbcn", "property": "the elastic constants, and the bulk, shear and Young's moduli", "method": {"name": "small strains, starting from the crystal as relaxed in vdW-DF3-opt2", "program": "VASP 6.6.1", "run_in": "vdW-DF3-opt2", "as_run": ["VASP strained the relaxed crystal, in vdW-DF3-opt2."], "in_general": "The cell is strained slightly along each independent direction, its atoms are relaxed, and the elastic constants are read from the stresses, in the ground state's own method and magnetic order. The moduli are Hill's means for a dense polycrystal at 0 K. They say how a perfect crystal gives at first, and nothing of when it yields or breaks. Our DFT code, VASP or ABINIT gives the forces and stresses, and our own scripts fit the constants to them. Outside our DFT code they also relax the atoms, and they correct VASP's stress for its cutoff."}, "notes": ["VASP strained the relaxed crystal, in vdW-DF3-opt2."], "caution": "Some of these results are doubtful; see the notes after them.", "structure": {"cell": {"a": 12.604, "b": 9.107, "c": 9.186}, "sites": [["Al", "8d", 0.1202, 0.2503, 0.0355], ["W", "4c", 0, 0.5234, 0.25], ["W", "8d", 0.1449, 0.1011, 0.3789], ["O", "8d", 0.0197, 0.1797, 0.4232], ["O", "8d", 0.0625, 0.3661, 0.8847], ["O", "8d", 0.0981, 0.4087, 0.1681], ["O", "8d", 0.1397, 0.0928, 0.9052], ["O", "8d", 0.1729, 0.1349, 0.1913], ["O", "8d", 0.2438, 0.1802, 0.493]], "relaxed_in": "vdW-DF3-opt2", "starting_structure": "a calculated one from the Materials Project"}, "values": {"bulk_modulus_in_GPa": null, "shear_modulus_in_GPa": null, "Young's_modulus_in_GPa": null}, "notes_on_the_results": {"notes": ["Stiffness: a strain of about 1% moves atoms by up to 0.24 Å, too far for the stresses to be taken as linear in it, so there are no reliable elastic constants. The crystal is very soft along that motion, or unstable. Atoms of the site O3 move furthest, one of them roughly along [10−1], under the strain ε₃ = −1%, ε₆ = +1.5% (x along a and y in the plane of a and b).", "A linear fit to the stresses all the same gives, in GPa, C₁₁ = 78.0, C₁₂ = 11.9, C₁₃ = 6.3, C₂₂ = 132, C₂₃ = 30.9, C₃₃ = 114, C₄₄ = 48.8, C₅₅ = 32.8, C₆₆ = 23.3 (atoms relaxed under strains of about 1%, x along a and y in the plane of a and b). Hill's mean of those gives a bulk modulus of 44.9 GPa and a shear modulus of 37.5 GPa. These numbers may be far off, and don't count as results."]}, "run_times": {"this_calculation": ["The learned potential PET-OMat, finite-difference Hessian to precondition DFT's relaxation, 6 runs (68 atoms): 29 to 35 s each on 4 vCPUs (AMD EPYC), summing to 3.1 min.", "VASP, vdW-DF3-opt2 relaxation in a fixed cell for the elastic constants, 6 runs (68 atoms, 24 k-points): from 1.8 h (10 steps) to 4.7 h (25 steps) on 32 vCPUs (AMD EPYC), summing to 18 h.", "Together these used 581 vCPU-hours."]}}